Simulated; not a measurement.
{"material": "amorphous SiO₂/largely crystalline HfO₂ with an oxide layer of 50% Ga and 50% Lu", "family": "dipole layers between amorphous silica and largely crystalline hafnia", "design": {"dopant": "Ga", "codopant": "Lu", "share": 50}, "added_cations_1e14_per_cm2": {"Ga": 3.63, "Lu": 3.63}, "method": "Learned potentials made this structure. NEP89 quenched the two films, and PET-MAD relaxed them, and then, with every mass set to 25 u, melted the middle of the stack at 5000 K, held it at 3200 K for 4.5 ps, cooled it to 1400 K in 9 ps and then to 100 K, and relaxed it. r²SCAN at 500 eV (PAW, Γ point, dipole correction) then relaxed it for up to 12 steps, towards 0.12 eV/Å. Atoms tagged 0 stayed where the potentials put them, and those tagged 2 moved as one body. The undoped stacks' and crystalline oxides' values were calculated beforehand in the DFT code, with the same PAW files. A threshold shift is the vacuum step of a blank, which is the same stack with a layer of HfO₂, less this stack's.", "check_against_measurements": "This method missed its check: for six elements, differences between mean shifts were 0.32 V off, where 0.25 was allowed and predicting no change gives 0.44. That supports a large change's direction, and not its size. The other quantities are unchecked. No measured shift was compared for Ga. No measured shift was compared for Lu.", "limits": "There is no silicon channel, gate metal or fixed charge, and the layer was put at the interface by hand. The potentials have no explicit long-range electrostatics. PET-MAD's energies favour large dipoles more than r²SCAN's do, so it probably exaggerates differences between layers. The slab's free faces can set its gap. The melt's height is fixed by an assumed volume for each oxide, which the added thickness mostly repeats.", "note": "This is one small glass. Its step scatters from glass to glass by 0.6 to 1.2 V, depending on the layer, so only the mean of many is a prediction. A state's shares are as the DFT code divides it among the atoms, and another division would give other shares.", "zero_of_the_shifts": "The blank only adds HfO₂ to HfO₂, which should shift nothing, yet its vacuum step lies 0.26 ± 0.05 V from that of the stack with no layer, for an unknown cause. So the zero of these shifts is unsure by about that much, and those from the blank were mostly more negative than the measured ones.", "threshold_shift_of_all_cells_V": {"mean": 0.022, "standard_error": 0.071, "cells": 127, "mean_from_the_stack_with_no_layer": 0.288}, "r2SCAN": {"vacuum_step_hafnia_less_silica_eV": -1.675, "slab_gap_eV": 3.573, "highest_filled_state_shares": {"Si": 0.0, "O": 0.94, "Hf": 0.06, "Ga": 0.0, "Lu": 0.0}, "lowest_empty_state_shares": {"Si": 0.0, "O": 0.43, "Hf": 0.57, "Ga": 0.0, "Lu": 0.0}, "threshold_shift_V": 0.515, "largest_force_left_eV_per_angstrom": 0.106, "dopants": {"Ga": {"effective_coordination_number": 4.36, "oxygen_bond_angstrom": 1.882, "share_of_its_oxygens_on_Si": 0.35, "share_of_its_oxygens_on_Hf": 0.59}, "Lu": {"effective_coordination_number": 4.98, "oxygen_bond_angstrom": 2.206, "share_of_its_oxygens_on_Si": 0.76, "share_of_its_oxygens_on_Hf": 0.33}}, "Si_O_Si_bridges": 37, "oxygens_on_one_Si": 22, "O_O_bonds": 0}, "structure_from_the_learned_potentials": {"cell_angstrom": [10.5, 10.5, 29.0], "elements": "Si Si O O Si O Si O Si Si O O O O O O Si O O Si O O Si O O O O O Si O O O O Si O O Si Si O O Si O Si Si O O Si Si O O O O O O Si O O O O O O O Si O O Si O Si Si O O Si O O O O O O Hf O Hf O O O Hf O O O O O O O Hf O O Hf O O O Hf O Hf Hf Hf Hf O Hf O Hf Hf O Hf O O O O O Hf O O Hf Hf O O Hf Hf O O O O O O O O O Hf Hf O O O Hf O Hf Hf O O O O O O O Ga Lu O Ga O Lu Lu O O Ga Lu Ga O", "tags": "01010000111000011101111001001111111001100001110001010110001110011110111022211112211121111122122211112122122121122121211221212111121112221121111211111111111111111111", "positions_angstrom": [[4.026, 0.804, 6.17], [5.162, 6.444, 12.916], [7.85, 9.579, 5.324], [7.9, 6.34, 10.049], [6.425, 9.243, 6.082], [7.815, 1.216, 8.538], [9.622, 6.257, 5.999], [5.628, 2.714, 8.817], [4.676, 8.288, 10.496], [2.559, 2.505, 10.886], [10.438, 4.449, 9.762], [0.784, 2.546, 5.479], [5.471, 4.987, 5.53], [0.204, 5.222, 5.299], [9.85, 6.064, 7.618], [5.8, 7.686, 9.543], [7.025, 2.206, 9.552], [1.898, 9.535, 9.089], [6.724, 6.075, 7.591], [6.527, 6.306, 9.168], [8.865, 4.742, 11.857], [3.686, 3.455, 10.255], [9.295, 3.704, 10.616], [9.876, 7.841, 5.652], [8.093, 5.905, 5.49], [0.636, 0.033, 12.824], [2.8, 4.302, 5.418], [1.184, 4.244, 7.492], [8.038, 6.137, 11.655], [6.87, 1.646, 11.125], [1.407, 6.576, 8.907], [1.944, 1.725, 9.604], [9.531, 5.745, 17.696], [4.685, 3.976, 9.11], [5.554, 5.157, 9.751], [3.598, 0.368, 7.703], [8.024, 10.09, 8.447], [1.766, 7.993, 9.713], [4.988, 8.001, 12.206], [4.524, 2.376, 6.014], [1.084, 0.961, 5.782], [5.212, 10.276, 5.698], [9.383, 9.387, 5.894], [7.384, 1.382, 12.691], [8.001, 3.498, 9.672], [9.771, 2.45, 11.467], [1.238, 4.073, 5.88], [2.177, 0.593, 8.492], [4.113, 4.438, 7.671], [2.943, 4.264, 14.734], [6.049, 7.687, 5.683], [3.271, 7.606, 10.204], [2.629, 0.649, 5.301], [8.327, 9.539, 9.91], [8.824, 5.465, 16.255], [6.734, 9.429, 7.684], [9.28, 9.691, 7.499], [1.032, 0.646, 7.37], [7.963, 2.57, 13.631], [2.973, 1.242, 11.923], [0.723, 8.126, 10.904], [10.432, 10.447, 5.201], [4.257, 4.004, 6.113], [0.798, 5.437, 12.979], [6.606, 5.964, 12.342], [1.99, 0.81, 13.246], [8.42, 0.086, 12.819], [0.467, 5.274, 8.512], [2.643, 5.186, 16.044], [8.924, 7.297, 12.383], [0.552, 1.7, 17.65], [6.55, 6.152, 5.997], [5.389, 9.963, 22.987], [7.855, 8.544, 21.645], [2.84, 10.087, 23.101], [8.222, 1.473, 17.735], [6.745, 0.038, 19.455], [10.449, 1.442, 21.029], [5.978, 5.204, 16.015], [10.363, 10.115, 23.144], [9.691, 1.54, 22.791], [5.89, 3.28, 15.404], [0.02, 8.364, 21.006], [2.916, 8.926, 17.391], [9.458, 4.878, 22.658], [5.987, 0.969, 13.52], [9.779, 1.862, 15.137], [9.054, 9.668, 18.767], [7.577, 6.449, 16.033], [0.186, 4.852, 21.051], [2.951, 6.744, 23.028], [7.879, 4.692, 21.474], [5.714, 1.736, 19.054], [0.455, 3.203, 22.937], [8.324, 6.57, 23.119], [6.611, 10.148, 21.418], [9.703, 5.336, 14.901], [1.601, 3.097, 19.442], [5.299, 5.26, 20.94], [9.708, 7.662, 19.027], [5.419, 1.488, 21.182], [4.332, 8.667, 18.76], [4.094, 8.427, 22.539], [1.784, 3.199, 21.412], [1.468, 8.431, 16.202], [2.607, 8.454, 21.125], [1.496, 10.15, 21.494], [8.071, 10.333, 15.656], [4.146, 1.24, 22.792], [9.796, 1.208, 19.007], [3.799, 6.779, 19.12], [9.516, 8.219, 22.696], [0.264, 6.63, 23.0], [8.116, 6.524, 19.785], [2.685, 4.992, 21.184], [4.087, 2.958, 18.906], [5.672, 1.931, 23.799], [4.524, 4.992, 19.017], [6.318, 5.006, 18.173], [8.542, 3.15, 23.5], [6.82, 6.519, 21.601], [0.466, 4.654, 18.753], [7.93, 1.06, 22.07], [2.141, 6.651, 15.572], [4.214, 5.128, 22.693], [7.386, 9.973, 17.549], [8.118, 3.989, 16.39], [2.866, 1.684, 16.641], [0.893, 10.32, 15.62], [3.37, 3.204, 22.862], [10.436, 8.095, 17.267], [9.368, 3.45, 19.114], [5.967, 8.612, 17.685], [5.443, 6.956, 22.975], [2.624, 1.336, 21.27], [1.578, 6.654, 21.43], [9.706, 10.238, 14.499], [5.274, 8.52, 20.803], [5.902, 4.483, 23.479], [4.118, 0.264, 19.049], [7.719, 2.144, 15.803], [5.951, 1.105, 16.877], [2.522, 1.424, 18.626], [6.732, 2.997, 22.56], [1.764, 3.449, 11.899], [10.407, 8.32, 14.43], [4.088, 5.21, 16.885], [0.896, 6.564, 19.391], [1.233, 0.038, 19.474], [5.251, 6.352, 14.517], [4.69, 9.878, 10.503], [2.503, 4.818, 13.002], [4.658, 10.238, 12.507], [3.219, 0.071, 14.061], [1.096, 1.656, 15.897], [6.804, 3.076, 19.978], [4.494, 1.682, 15.346], [10.185, 3.374, 13.366], [3.956, 5.594, 12.315], [1.567, 2.125, 14.108], [7.831, 4.524, 19.39], [9.631, 9.256, 11.427], [10.228, 6.681, 13.693], [1.572, 4.528, 17.082]]}, "structure_after_r2SCAN": {"cell_angstrom": [10.5, 10.5, 29.0], "elements": "Si Si O O Si O Si O Si Si O O O O O O Si O O Si O O Si O O O O O Si O O O O Si O O Si Si O O Si O Si Si O O Si Si O O O O O O Si O O O O O O O Si O O Si O Si Si O O Si O O O O O O Hf O Hf O O O Hf O O O O O O O Hf O O Hf O O O Hf O Hf Hf Hf Hf O Hf O Hf Hf O Hf O O O O O Hf O O Hf Hf O O Hf Hf O O O O O O O O O Hf Hf O O O Hf O Hf Hf O O O O O O O Ga Lu O Ga O Lu Lu O O Ga Lu Ga O", "tags": "01010000111000011101111001001111111001100001110001010110001110011110111022211112211121111122122211112122122121122121211221212111121112221121111211111111111111111111", "positions_angstrom": [[4.026, 0.804, 6.17], [5.085, 6.577, 12.828], [7.85, 9.579, 5.324], [7.846, 6.442, 10.014], [6.425, 9.243, 6.082], [7.815, 1.216, 8.538], [9.622, 6.257, 5.999], [5.628, 2.714, 8.817], [4.622, 8.392, 10.436], [2.502, 2.602, 10.833], [10.427, 4.462, 9.757], [0.784, 2.546, 5.479], [5.471, 4.987, 5.53], [0.204, 5.222, 5.299], [9.85, 6.064, 7.618], [5.718, 7.742, 9.483], [7.026, 2.236, 9.511], [1.857, 9.559, 9.1], [6.724, 6.075, 7.591], [6.473, 6.364, 9.145], [8.79, 4.842, 11.792], [3.686, 3.49, 10.238], [9.238, 3.772, 10.58], [9.876, 7.841, 5.652], [8.093, 5.905, 5.49], [0.507, 0.241, 12.788], [2.8, 4.302, 5.418], [1.184, 4.244, 7.492], [7.982, 6.249, 11.613], [6.802, 1.735, 11.078], [1.368, 6.592, 8.952], [1.927, 1.767, 9.566], [9.301, 6.128, 17.581], [4.702, 3.99, 9.103], [5.546, 5.187, 9.747], [3.598, 0.368, 7.703], [8.024, 10.09, 8.447], [1.719, 8.022, 9.732], [4.934, 8.116, 12.132], [4.524, 2.376, 6.014], [1.084, 0.961, 5.782], [5.212, 10.276, 5.698], [9.383, 9.387, 5.894], [7.232, 1.534, 12.648], [7.988, 3.541, 9.598], [9.696, 2.548, 11.478], [1.238, 4.073, 5.88], [2.177, 0.593, 8.492], [4.113, 4.438, 7.671], [2.783, 4.53, 14.682], [6.049, 7.687, 5.683], [3.229, 7.667, 10.204], [2.629, 0.649, 5.301], [8.309, 9.554, 9.917], [8.631, 5.821, 16.13], [6.734, 9.429, 7.684], [9.28, 9.691, 7.499], [1.032, 0.646, 7.37], [7.784, 2.764, 13.546], [2.875, 1.362, 11.908], [0.706, 8.204, 10.95], [10.432, 10.447, 5.201], [4.257, 4.004, 6.113], [0.714, 5.608, 12.93], [6.559, 6.103, 12.334], [1.871, 0.976, 13.217], [8.272, 0.251, 12.792], [0.467, 5.274, 8.512], [2.476, 5.534, 15.929], [8.862, 7.414, 12.324], [0.335, 2.127, 17.55], [6.55, 6.152, 5.997], [5.134, 10.415, 22.883], [7.6, 8.996, 21.54], [2.585, 10.539, 22.996], [7.991, 1.886, 17.638], [6.515, 0.476, 19.359], [10.196, 1.892, 20.929], [5.823, 5.511, 15.926], [10.108, 10.567, 23.039], [9.436, 1.992, 22.686], [5.691, 3.598, 15.27], [-0.236, 8.802, 20.902], [2.706, 9.294, 17.302], [9.203, 5.33, 22.553], [5.816, 1.153, 13.458], [9.633, 2.184, 15.052], [8.825, 10.083, 18.655], [7.393, 6.803, 15.872], [-0.071, 5.303, 20.947], [2.696, 7.196, 22.924], [7.624, 5.144, 21.369], [5.481, 2.164, 18.947], [0.2, 3.655, 22.832], [8.069, 7.022, 23.014], [6.356, 10.6, 21.313], [9.575, 5.622, 14.836], [1.35, 3.533, 19.345], [5.051, 5.694, 20.835], [9.48, 8.099, 18.914], [5.164, 1.94, 21.077], [4.111, 9.091, 18.679], [3.839, 8.878, 22.434], [1.529, 3.651, 21.307], [1.3, 8.758, 16.1], [2.352, 8.906, 21.02], [1.241, 10.602, 21.39], [7.879, 10.704, 15.587], [3.891, 1.692, 22.687], [9.561, 1.649, 18.898], [3.585, 7.198, 19.015], [9.261, 8.671, 22.591], [0.009, 7.082, 22.895], [7.89, 6.955, 19.672], [2.43, 5.444, 21.079], [3.849, 3.384, 18.817], [5.417, 2.382, 23.695], [4.302, 5.414, 18.899], [6.113, 5.411, 18.084], [8.287, 3.602, 23.395], [6.565, 6.97, 21.496], [0.241, 5.093, 18.645], [7.675, 1.512, 21.965], [1.982, 6.988, 15.404], [3.959, 5.579, 22.588], [7.138, 10.384, 17.457], [7.882, 4.36, 16.258], [2.678, 2.011, 16.573], [0.708, 10.632, 15.57], [3.116, 3.656, 22.757], [10.24, 8.468, 17.148], [9.144, 3.872, 19.018], [5.752, 9.0, 17.621], [5.188, 7.408, 22.87], [2.369, 1.788, 21.165], [1.323, 7.106, 21.326], [9.518, 10.507, 14.463], [5.022, 8.961, 20.708], [5.648, 4.935, 23.374], [3.885, 0.685, 18.968], [7.505, 2.492, 15.681], [5.72, 1.468, 16.776], [2.294, 1.857, 18.554], [6.477, 3.449, 22.455], [1.709, 3.6, 11.802], [10.233, 8.603, 14.31], [3.914, 5.587, 16.778], [0.661, 7.0, 19.289], [0.986, 0.474, 19.382], [5.078, 6.606, 14.425], [4.611, 9.981, 10.463], [2.413, 4.988, 12.889], [4.527, 10.332, 12.482], [3.073, 0.208, 14.047], [0.918, 1.965, 15.823], [6.57, 3.5, 19.882], [4.259, 2.022, 15.213], [10.091, 3.586, 13.305], [3.925, 5.667, 12.227], [1.505, 2.329, 14.045], [7.611, 4.946, 19.305], [9.606, 9.365, 11.461], [10.198, 6.908, 13.634], [1.401, 4.956, 17.009]]}, "run_times": ["melt and quench of 2 cells with the learned potential PET-MAD, 64 runs (164 atoms): 2,019 to 6,539 s each on 4 vCPUs (AMD EPYC, Intel Xeon).", "r²SCAN relaxation, 128 runs (164 atoms): 152 to 1,283 s each on 16 vCPUs (AMD EPYC, Intel Xeon).", "HSE06 single point, 3 runs (164 atoms): 629 to 732 s each on 16 vCPUs (AMD EPYC)."]}